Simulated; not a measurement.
{"formula": "Y6As3P2Te", "space_group": "C2/m", "property": "relaxed structure and formation energy", "method": {"name": "r²SCAN", "program": "dft", "known_error": "On compounds other than oxides and halides in our tests, it missed measured formation enthalpies by 0.06 eV per atom and volumes by 1.6% on average. Its competing phases and elements may have used any of our builds. Put on one zero, their energies agreed within 0.13 meV per atom in nine of ten, but about one magnetic run in fifty ended in another state."}, "notes": ["A learned potential took the relaxation's first steps, and DFT finished it. No distortion of lower symmetry was looked for, except any that an order of spins or orbitals brings, so the crystal may be unstable against one.", "The values with spin–orbit coupling rest on a further run, with no atom moved. All the others leave it out.", "The hull is built from a list of measured and predicted phases of these elements, in the same method. Most of those were relaxed by a learned potential and then loosely by DFT, which in a few left the potential's cell as it was.", "In our tests the cohesive energies of 22 transition metals missed by 0.4 eV per atom on average, and a compound carries its elements' errors in proportion.", "The states at the Fermi level are averaged over about 0.1 eV.", "A label such as Y1 counts that element's sites, in the structure's order.", "The formation energy is relative to hcp Y (ferromagnetic in r²SCAN, unlike the real metal; the moments lower that metal by about 40 meV per Y atom), black As (not its usual form), black P (measured enthalpies usually start from red P or else from white P, which lies higher) and trigonal Te.", "Our list of phases has no other structure of this formula, so none was compared."], "structure": {"cell": {"a": 17.948, "b": 4.119, "c": 8.273, "beta": 103.12}, "sites": [["Y", "4i", 0.1695, 0, 0.0802], ["Y", "4i", 0.1748, 0, 0.5939], ["Y", "4i", 0.4966, 0, 0.2296], ["As", "2a", 0, 0, 0], ["As", "4i", 0.3365, 0, 0.6672], ["P", "4i", 0.3327, 0, 0.1658], ["Te", "2c", 0, 0, 0.5]], "relaxed_in": "r²SCAN", "before_relaxation": {"source": "a calculated one from the Alexandria database", "space_group": "C2/m", "cell": {"a": 17.954, "b": 4.122, "c": 8.291, "beta": 103.02}, "sites": [["Y", "4i", 0.1695, 0, 0.0797], ["Y", "4i", 0.1749, 0, 0.5949], ["Y", "4i", 0.4961, 0, 0.2296], ["As", "2a", 0, 0, 0], ["As", "4i", 0.3368, 0, 0.6671], ["P", "4i", 0.3324, 0, 0.1655], ["Te", "2c", 0, 0, 0.5]]}}, "values": {"formation_energy_eV_per_atom": -1.814, "energy_above_hull_meV_per_atom": 22, "cohesive_energy_eV_per_atom": 5.35, "band_gap_eV": 0.0, "states_at_fermi_level_per_eV_per_atom": 0.17, "unenhanced_sommerfeld_coefficient_mJ_per_K2_per_mol_of_atoms": 0.4, "density_g_per_cm3": 5.29, "volume_Å3_per_atom": 24.81, "magnetic_order": "none", "formation_energy_with_spin_orbit_eV_per_atom": -1.813, "band_gap_with_spin_orbit_eV": 0.0, "states_at_fermi_level_with_spin_orbit_per_eV_per_atom": 0.17, "dimensions_of_bonding": 3, "is_polar": false, "nearest_neighbours_Å": {"Y–As": 2.81, "Y–P": 2.85, "Y–Te": 3.03}, "neighbours": {"Y1": "3 P (1 at 2.85 and 2 at 2.89 Å) and 3 As (2 at 2.95 and 1 at 2.96 Å) [YP₃As₃ octahedron]", "Y2": "3 As (1 at 2.83 and 2 at 2.96 Å), 2 P at 2.89 Å and 1 Te at 3.06 Å [YAs₃P₂Te octahedron, angles 85 to 93°]", "Y3": "3 As (2 at 2.81 and 1 at 2.92 Å), 1 P at 2.87 Å and 2 Te at 3.03 Å [YAs₃PTe₂ octahedron, angles 86 to 94°]", "As1": "6 Y (4 at 2.81 and 2 at 2.96 Å)", "As2": "6 Y at 2.83 to 2.96 Å", "P": "6 Y (1 at 2.85, 1 at 2.87 and 4 at 2.89 Å)", "Te": "6 Y (4 at 3.03 and 2 at 3.06 Å)"}, "shortest_distances_of_other_pairs_Å": {"Y–Y": 3.83}, "lowest_mixture_of_other_formulas": [{"formula": "YAs", "space_group": "Fm-3m", "share_of_atoms": 0.5, "formation_energy_eV_per_atom": -1.816, "structure_is_from": "the Materials Project"}, {"formula": "Y3P2Te", "space_group": "P6_3/mmc", "share_of_atoms": 0.5, "formation_energy_eV_per_atom": -1.858, "structure_is_by_analogy": true}], "energy_above_that_mixture_meV_per_atom": 22}, "notes_on_the_results": {"notes": ["Through its 3 As and 3 P, Y1 shares edges with 12 Y, and corners with 6 Y (Y–P/As–Y 174 to 180°). Through its 3 As, 2 P and 1 Te, Y2 shares edges with 12 Y, and corners with 6 Y (Y–As/P/Te–Y 174 to 180°). Through its 3 As, 1 P and 2 Te, Y3 shares edges with 12 Y, and corners with 6 Y (Y–As/P/Te–Y 176 to 180°).", "No lower state came from starting with parallel spins."]}, "run_times": {"relaxation_and_ground_state": ["The learned potential PET-MAD, first guess at the structure, which DFT may not use (12 atoms): 13 s on 4 vCPUs (AMD EPYC).", "r²SCAN single point, 2 runs (12 atoms): 13 s (120 k-points, light settings) and 20 s (36 k-points, spin-polarised) on 4 vCPUs (AMD EPYC).", "r²SCAN single point, 3 runs (12 atoms): from 8 s to 11 s (both of those: 120 k-points, spin-polarised, light settings) on 16 vCPUs (AMD EPYC), summing to 29 s.", "r²SCAN relaxation (12 atoms, 162 k-points, 4 steps): 16 s on 16 vCPUs (AMD EPYC).", "r²SCAN single point with band energies (12 atoms, 160 k-points, bands at 225 k-points): 14 s on 16 vCPUs (AMD EPYC).", "r²SCAN single point with density of states (12 atoms, 80 k-points, 640-point k-mesh for the density of states): 18 s on 16 vCPUs (AMD EPYC).", "r²SCAN+SOC single point with density of states (12 atoms, 80 k-points, 640-point k-mesh for the density of states): 60 s on 16 vCPUs (AMD EPYC).", "Together these used 40 vCPU-minutes."]}}